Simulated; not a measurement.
{"material": "amorphous SiO₂/largely crystalline HfO₂ with an oxide layer of Ta, at 3.6×10¹⁴ cations/cm²", "family": "thinner and thicker dipole layers between amorphous silica and largely crystalline hafnia", "design": {"dopant": "Ta", "codopant": null, "share": 50, "cations": 4}, "added_cations_1e14_per_cm2": {"Ta": 3.63}, "method": "Learned potentials made this structure. NEP89 quenched the two films, and PET-MAD relaxed them, and then, with every mass set to 25 u, melted the middle of the stack at 5000 K, held it at 3200 K for 4.5 ps, cooled it to 1400 K in 9 ps and then to 100 K, and relaxed it. r²SCAN at 500 eV (PAW, Γ point, dipole correction) then relaxed it for up to 12 steps, towards 0.12 eV/Å. Atoms tagged 0 stayed where the potentials put them, and those tagged 2 moved as one body. The undoped stacks' and crystalline oxides' values were calculated beforehand in the DFT code, with the same PAW files. A threshold shift is the vacuum step of a blank, which is the same stack with a layer of HfO₂, less this stack's. The blank's layer has as many cations as this one. What HSE06 adds to the blank is taken from a blank with eight. No cell was tested for whether bonds still join the silica to the hafnia.", "check_against_measurements": "At this dose the method failed its check. With La, Al and Y, mean shifts from the blank were 0.165 V off, where predicting no shift gives 0.166, though the three came out in the measured order. From the stack with no layer, which wasn't the check's zero, they were 0.05 V off. The measured values were interpolated or scaled from other doses, and the other elements and quantities are unchecked at this one. Measured with Ta alone, in other stacks: about +0.1 V from a cap of unknown dose (Sato et al., VLSI Symposium 2008).", "limits": "There is no silicon channel, gate metal or fixed charge, and the layer was put at the interface by hand. The potentials have no explicit long-range electrostatics. PET-MAD's energies favour large dipoles more than r²SCAN's do, so it probably exaggerates differences between layers. The slab's free faces can set its gap. The melt's height is fixed by an assumed volume for each oxide, which the added thickness mostly repeats.", "note": "This is one small glass. Its step scatters from glass to glass by 0.6 to 1.2 V, depending on the layer, so only the mean of many is a prediction. A state's shares are as the DFT code divides it among the atoms, and another division would give other shares.", "zero_of_the_shifts": "The blank only adds HfO₂ to HfO₂, which should shift nothing, yet its vacuum step lies 0.21 ± 0.05 V from that of the stack with no layer, for an unknown cause. So the zero of these shifts is unsure by about that much, and those from the blank were mostly more negative than the measured ones.", "threshold_shift_of_all_cells_V": {"mean": -0.264, "standard_error": 0.068, "cells": 128, "mean_from_the_stack_with_no_layer": -0.051}, "r2SCAN": {"vacuum_step_hafnia_less_silica_eV": -0.415, "slab_gap_eV": 3.886, "highest_filled_state_shares": {"O": 0.96, "Si": 0.0, "Hf": 0.04, "Ta": 0.0}, "lowest_empty_state_shares": {"O": 0.36, "Si": 0.01, "Hf": 0.06, "Ta": 0.57}, "threshold_shift_V": -0.833, "largest_force_left_eV_per_angstrom": 0.372, "dopants": {"Ta": {"effective_coordination_number": 4.08, "oxygen_bond_angstrom": 1.875, "share_of_its_oxygens_on_Si": 0.4, "share_of_its_oxygens_on_Hf": 0.53}}, "Si_O_Si_bridges": 42, "oxygens_on_one_Si": 12, "O_O_bonds": 0}, "structure_from_the_learned_potentials": {"cell_angstrom": [10.5, 10.5, 28.0], "elements": "O O O O O O O O O O Si O O Si O Si O Si Si Si O O Si O Si Si O O O O O O O O O Si Si Si Si O O O O Si Si Si Si O O O O O O Si O Si Si Si O Si Si O O O Si O O O O O O O Hf O O Hf O O O Hf Hf O Hf O Hf Hf Hf Hf O Hf O O Hf O O O Hf Hf Hf O O O O O O O O O O O O Hf Hf O Hf Hf O O O Hf O O Hf O O O O O Hf O O O O O O Hf O O Hf O O O O Hf O O O O Ta O O Ta O O O O Ta Ta", "tags": "00000010100110011001011100111000000101111111001101010010101110101011111111121122221111221121212211222221111222121122121111112121212212212211222211111111111111", "positions_angstrom": [[5.554, 1.892, 6.119], [6.562, 4.452, 5.611], [10.26, 9.547, 7.557], [0.335, 1.472, 8.675], [4.855, 10.169, 7.484], [3.696, 0.195, 5.143], [0.024, 6.327, 13.094], [0.95, 10.071, 5.23], [9.631, 0.14, 12.244], [6.982, 8.707, 7.585], [5.445, 3.518, 6.413], [3.257, 7.219, 17.206], [4.507, 0.78, 11.384], [2.313, 3.588, 6.047], [0.058, 5.784, 7.822], [3.54, 7.138, 9.561], [1.833, 4.578, 12.31], [0.138, 5.9, 6.208], [1.889, 1.726, 8.279], [4.311, 7.879, 12.192], [4.656, 7.613, 8.389], [2.028, 7.01, 8.968], [10.404, 9.363, 11.656], [7.986, 3.514, 9.317], [2.177, 0.62, 5.603], [10.296, 10.442, 8.885], [3.567, 0.808, 14.673], [2.043, 1.147, 12.16], [0.077, 0.515, 14.706], [8.821, 9.131, 5.526], [3.919, 3.954, 5.956], [5.776, 3.847, 8.003], [0.394, 7.495, 5.858], [2.238, 0.575, 7.212], [6.264, 9.827, 5.343], [5.857, 0.311, 10.68], [7.304, 8.705, 5.971], [3.155, 1.608, 11.101], [0.839, 5.892, 9.215], [9.317, 8.185, 11.683], [8.781, 0.615, 9.371], [5.722, 7.152, 11.912], [1.131, 8.999, 12.685], [2.681, 4.524, 10.913], [7.601, 5.665, 6.054], [6.919, 4.729, 8.807], [7.983, 1.982, 9.905], [6.895, 10.414, 11.902], [7.612, 5.646, 7.676], [3.708, 5.712, 10.409], [9.173, 5.46, 5.607], [8.228, 2.122, 11.554], [2.057, 3.175, 7.595], [10.387, 9.056, 6.014], [0.412, 9.626, 10.133], [5.102, 0.3, 6.0], [6.569, 5.84, 11.574], [5.566, 8.991, 8.349], [1.548, 4.525, 9.745], [3.307, 2.246, 15.36], [8.19, 0.792, 12.487], [7.103, 7.134, 5.516], [5.877, 4.582, 12.341], [1.957, 2.213, 5.181], [9.572, 6.595, 11.799], [1.336, 4.87, 5.697], [5.78, 9.447, 9.857], [8.13, 5.887, 11.982], [3.546, 3.187, 11.115], [10.277, 6.232, 10.386], [2.782, 1.372, 9.552], [6.428, 1.505, 9.776], [1.601, 7.312, 14.028], [6.413, 7.075, 17.213], [1.323, 4.704, 18.709], [1.44, 7.317, 21.325], [8.366, 6.767, 19.167], [8.578, 2.077, 19.235], [8.439, 5.951, 22.8], [10.19, 4.652, 22.429], [4.942, 2.068, 21.328], [4.942, 5.948, 22.797], [10.389, 2.946, 18.642], [7.69, 1.453, 16.725], [1.538, 8.524, 17.317], [8.466, 3.617, 16.271], [6.688, 9.9, 22.427], [6.692, 4.655, 22.427], [1.863, 2.66, 14.656], [6.797, 1.338, 18.526], [6.688, 8.428, 21.035], [6.982, 4.023, 17.608], [1.439, 2.066, 21.329], [3.232, 2.132, 16.938], [1.438, 8.757, 22.85], [8.438, 0.699, 22.804], [1.782, 0.158, 13.915], [4.929, 8.544, 17.662], [10.188, 9.902, 22.428], [3.191, 3.177, 21.043], [10.19, 3.178, 21.041], [8.437, 8.757, 22.847], [4.943, 3.508, 22.854], [5.927, 6.155, 14.798], [1.454, 7.371, 19.184], [4.925, 7.267, 19.238], [4.663, 4.772, 18.653], [4.936, 0.698, 22.799], [10.19, 8.428, 21.037], [3.19, 8.429, 21.037], [4.971, 1.945, 19.168], [8.439, 7.316, 21.322], [3.233, 1.121, 18.642], [7.668, 0.62, 14.036], [4.939, 7.316, 21.323], [3.191, 4.652, 22.43], [1.514, 1.921, 19.212], [1.44, 5.947, 22.798], [0.266, 10.054, 17.447], [6.48, 5.623, 18.698], [9.458, 4.536, 17.857], [9.797, 3.802, 14.513], [3.049, 5.823, 18.722], [6.092, 10.034, 18.269], [8.441, 3.509, 22.854], [7.138, 3.476, 14.699], [10.187, 5.899, 20.842], [1.896, 8.882, 15.203], [8.44, 2.065, 21.329], [3.237, 9.757, 17.967], [1.439, 3.506, 22.857], [3.182, 0.65, 20.843], [3.292, 7.035, 13.114], [3.19, 5.901, 20.843], [10.185, 0.65, 20.844], [10.221, 6.224, 18.601], [4.939, 8.756, 22.851], [6.687, 0.65, 20.843], [9.394, 0.254, 16.243], [5.625, 9.131, 15.682], [1.437, 0.697, 22.802], [6.691, 5.9, 20.84], [6.692, 3.179, 21.04], [3.188, 9.903, 22.428], [10.042, 2.271, 16.838], [8.477, 8.892, 16.051], [4.265, 3.465, 14.868], [1.676, 5.563, 15.048], [5.724, 4.45, 14.215], [6.437, 5.645, 9.99], [3.584, 8.228, 10.774], [6.242, 9.667, 14.046], [8.455, 5.815, 15.751], [7.283, 8.219, 13.811], [4.699, 9.227, 13.014], [0.188, 7.166, 16.932], [7.487, 7.323, 15.652], [0.981, 4.216, 14.016]]}, "structure_after_r2SCAN": {"cell_angstrom": [10.5, 10.5, 28.0], "elements": "O O O O O O O O O O Si O O Si O Si O Si Si Si O O Si O Si Si O O O O O O O O O Si Si Si Si O O O O Si Si Si Si O O O O O O Si O Si Si Si O Si Si O O O Si O O O O O O O Hf O O Hf O O O Hf Hf O Hf O Hf Hf Hf Hf O Hf O O Hf O O O Hf Hf Hf O O O O O O O O O O O O Hf Hf O Hf Hf O O O Hf O O Hf O O O O O Hf O O O O O O Hf O O Hf O O O O Hf O O O O Ta O O Ta O O O O Ta Ta", "tags": "00000010100110011001011100111000000101111111001101010010101110101011111111121122221111221121212211222221111222121122121111112121212212212211222211111111111111", "positions_angstrom": [[5.554, 1.892, 6.119], [6.562, 4.452, 5.611], [10.26, 9.547, 7.557], [0.335, 1.472, 8.675], [4.855, 10.169, 7.484], [3.696, 0.195, 5.143], [0.37, 6.507, 13.145], [0.95, 10.071, 5.23], [9.691, 0.353, 12.349], [6.982, 8.707, 7.585], [5.445, 3.518, 6.413], [4.1, 7.934, 17.195], [4.637, 0.875, 11.298], [2.313, 3.588, 6.047], [0.058, 5.784, 7.822], [3.557, 7.222, 9.582], [2.138, 4.702, 12.226], [0.138, 5.9, 6.208], [1.889, 1.726, 8.279], [4.365, 7.994, 12.291], [4.656, 7.613, 8.389], [2.044, 7.11, 8.977], [10.565, 9.61, 11.808], [8.047, 3.518, 9.12], [2.177, 0.62, 5.603], [10.296, 10.442, 8.885], [4.3, 1.226, 14.374], [2.22, 1.369, 12.074], [0.563, 0.903, 14.673], [8.821, 9.131, 5.526], [3.919, 3.954, 5.956], [5.776, 3.847, 8.003], [0.394, 7.495, 5.858], [2.238, 0.575, 7.212], [6.264, 9.827, 5.343], [5.962, 0.365, 10.579], [7.304, 8.705, 5.971], [3.318, 1.725, 10.974], [0.868, 5.978, 9.213], [9.573, 8.357, 11.871], [8.769, 0.59, 9.258], [5.781, 7.246, 11.959], [1.296, 9.335, 12.861], [2.84, 4.601, 10.776], [7.601, 5.665, 6.054], [6.919, 4.729, 8.807], [8.032, 2.01, 9.729], [7.034, 10.55, 11.768], [7.612, 5.646, 7.676], [3.844, 5.779, 10.291], [9.173, 5.46, 5.607], [8.338, 2.264, 11.332], [2.057, 3.175, 7.595], [10.387, 9.056, 6.014], [0.447, 9.773, 10.211], [5.102, 0.3, 6.0], [6.76, 6.006, 11.637], [5.566, 8.991, 8.349], [1.62, 4.616, 9.701], [3.901, 2.595, 15.182], [8.24, 1.032, 12.371], [7.103, 7.134, 5.516], [6.23, 4.783, 12.558], [1.957, 2.213, 5.181], [9.822, 6.771, 11.905], [1.336, 4.87, 5.697], [5.815, 9.456, 9.845], [8.316, 6.172, 12.06], [3.74, 3.281, 10.868], [10.374, 6.351, 10.431], [2.848, 1.364, 9.486], [6.476, 1.532, 9.608], [1.727, 7.628, 14.418], [7.173, 7.851, 17.215], [2.174, 5.442, 18.632], [2.342, 8.162, 21.264], [9.268, 7.471, 19.024], [9.481, 2.857, 19.188], [9.342, 6.796, 22.74], [11.092, 5.497, 22.368], [5.844, 2.913, 21.267], [5.844, 6.794, 22.736], [11.309, 3.619, 18.54], [8.467, 2.091, 16.734], [2.378, 9.229, 17.248], [9.193, 4.132, 16.288], [7.59, 10.746, 22.366], [7.595, 5.5, 22.367], [2.38, 2.822, 14.534], [7.592, 2.386, 18.526], [7.591, 9.273, 20.974], [7.834, 4.516, 17.857], [2.341, 2.911, 21.268], [3.948, 2.404, 16.755], [2.341, 9.602, 22.789], [9.34, 1.544, 22.743], [2.252, 0.493, 13.868], [5.663, 9.356, 17.725], [11.09, 10.748, 22.367], [4.093, 4.023, 20.982], [11.092, 4.023, 20.98], [9.339, 9.603, 22.786], [5.846, 4.353, 22.793], [6.372, 6.706, 14.92], [2.218, 8.103, 19.052], [5.809, 8.017, 19.228], [5.536, 5.587, 18.441], [5.839, 1.544, 22.739], [11.092, 9.273, 20.977], [4.092, 9.274, 20.977], [5.758, 2.958, 19.163], [9.342, 8.161, 21.261], [4.216, 1.789, 18.621], [7.528, 1.212, 13.826], [5.841, 8.162, 21.262], [4.093, 5.497, 22.369], [2.494, 2.696, 19.121], [2.343, 6.792, 22.737], [0.903, 10.529, 17.487], [7.351, 6.378, 18.667], [10.34, 5.19, 17.664], [10.205, 4.024, 14.435], [3.912, 6.566, 18.683], [6.414, 11.153, 18.248], [9.343, 4.354, 22.793], [7.553, 4.032, 15.056], [11.089, 6.744, 20.781], [2.552, 9.382, 15.148], [9.342, 2.911, 21.268], [3.879, 10.362, 18.108], [2.342, 4.351, 22.796], [4.085, 1.495, 20.782], [3.351, 7.262, 13.308], [4.092, 6.746, 20.782], [11.088, 1.495, 20.783], [11.085, 6.893, 18.427], [5.842, 9.602, 22.79], [7.589, 1.496, 20.782], [10.059, 0.769, 16.306], [5.966, 9.847, 15.755], [2.339, 1.543, 22.741], [7.594, 6.746, 20.779], [7.595, 4.024, 20.979], [4.091, 10.749, 22.367], [10.85, 2.822, 16.821], [9.094, 9.473, 15.907], [4.613, 4.014, 14.851], [2.039, 5.704, 15.077], [6.173, 4.965, 14.431], [6.596, 5.612, 10.08], [3.618, 8.25, 10.844], [6.174, 10.248, 13.988], [9.026, 6.463, 15.59], [7.403, 8.883, 13.833], [4.742, 9.407, 13.008], [1.142, 7.694, 16.571], [8.009, 7.957, 15.516], [1.413, 4.427, 13.958]]}, "run_times": ["melt and quench of 2 cells with the learned potential PET-MAD, 64 runs (158 atoms): 1,997 to 5,531 s each on 4 vCPUs (AMD EPYC, Intel Xeon).", "r²SCAN relaxation, 128 runs (158 atoms): 118 to 1,079 s each on 16 vCPUs (AMD EPYC, Intel Xeon).", "HSE06 single point, 4 runs (158 atoms): 459 to 984 s each on 16 vCPUs (AMD EPYC, Intel Xeon)."]}